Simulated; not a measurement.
{"formula": "Ni4Ga3Al", "space_group": "R3", "property": "Bader charges", "method": {"name": "r²SCAN, with Bader's analysis of the density", "program": "our DFT code", "known_error": "In our tests on over 100 crystals, our DFT code's and VASP's mean charges of an element differed by 0.01 e in the median, and by about 0.3 e at most, in perchlorates, where our DFT code's match a calculation with all the electrons."}, "notes": ["Sites are numbered by element in the order of the structure's list, and are given only where an element's atoms differ by 0.05 e or more.", "A Bader charge is not an oxidation state: in a salt it's usually smaller, and in an alloy it also counts how the atoms share the space.", "Our own script averages the atoms' charges, and gives any maximum of the density on a bond between two like atoms of a non-metal or metalloid to those atoms.", "Electrons between the atoms, as in an electride, count as an atom's unless the density has a maximum there."], "values": {"mean_charges_e": {"Ni": -0.67, "Ga": 0.27, "Al": 1.87}, "charges_of_unlike_sites_e": {"Ni1": -0.58, "Ni2": -0.7}, "mean_basin_volumes_Å3": {"Ni": 13.6, "Ga": 12.3, "Al": 6.0}}, "structure": {"cell": {"a": 6.491, "c": 7.992}, "sites": [["Ni", "3a", 0, 0, 0], ["Ni", "9b", 0.0245, 0.7624, 0.4748], ["Ga", "9b", 0.1018, 0.3932, 0.9089], ["Al", "3a", 0, 0, 0.7006]], "relaxed_in": "r²SCAN", "starting_structure": "a calculated one from the Open Quantum Materials Database"}, "ground_state": {"method": "r²SCAN", "program": "our DFT code", "energy_above_hull_meV_per_atom": 13, "magnetic_order": "none"}, "run_times": {"this_property": ["Our DFT code, r²SCAN single point with Bader charges (8 atoms, 1,024 k-points): 78 s on 4 vCPUs (AMD EPYC)."]}}